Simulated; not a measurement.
{"formula": "Cu2ZnIn2S5", "space_group": "Cm", "property": "point defect", "of": {"defect": "Zn on Cu's site", "site": ["Cu", "2a", 0, 0, 0]}, "method": {"name": "r²SCAN supercell at one k-point, searched from several starting structures in PBEsol, corrected for its size, and set against HSE06's band edges", "program": "VASP 6.6.1, with our DFT code for the band edges and the permittivity, and pydefect 0.10.1 for the correction"}, "notes": ["Only the nearest neighbours are listed, so longer bonds may be left out.", "The remaining notes are on the crystal's structure and ground state.", "r²SCAN puts Cu's and Ag's filled d levels too high, so such a compound's gap is typically 0.6 to 1.1 eV too narrow, and can close."], "caution": "Some of these results are doubtful; see the notes after them.", "structure": {"cell": {"a": 20.263, "b": 3.91, "c": 5.477, "beta": 105.68}, "sites": [["Cu", "2a", 0, 0, 0], ["Cu", "2a", 0.1998, 0, 0.2017], ["Zn", "2a", 0.4062, 0, 0.4154], ["In", "2a", 0.5965, 0, 0.6031], ["In", "2a", 0.8025, 0, 0.8183], ["S", "2a", 0.1005, 0, 0.3269], ["S", "2a", 0.3004, 0, 0.5311], ["S", "2a", 0.4963, 0, 0.7749], ["S", "2a", 0.7001, 0, 0.98], ["S", "2a", 0.9073, 0, 0.1755]], "relaxed_in": "r²SCAN", "starting_structure": "a calculated one from the Materials Project"}, "values": {"host_band_gap_eV": 1.16, "stable_charges": [1, 0], "transition_levels": [{"charges": "+1/0", "above_valence_band_eV": 1.14, "below_conduction_band_eV": 0.02, "kind": "shallow donor"}], "formation_energy_with_fermi_level_at_valence_band_top_eV": {"+1": -0.62, "0": 0.52}, "formation_energy_with_fermi_level_in_mid_gap_eV": -0.04, "growth_for_these_energies": {"favours_the_defect": "most", "chemical_potentials_from_elements_at_0_K_eV": {"Zn": -0.81, "Cu": 0.0}, "in_equilibrium_with": ["the phases into which the crystal would decompose, in its place", "solid ZnS from the Materials Project", "solid CuInS₂ from the Materials Project", "solid InS from the Materials Project"]}, "opposite_growth": {"chemical_potentials_from_elements_at_0_K_eV": {"Zn": -1.36, "Cu": -0.04}, "in_equilibrium_with": ["the phases into which the crystal would decompose, in its place", "solid ZnS from the Materials Project", "solid CuInS₂ from the Materials Project", "solid Cu₂InS₃ from Alexandria"], "adds_to_formation_energy_eV": 0.51}}, "ground_state": {"method": "r²SCAN", "program": "our DFT code", "energy_above_hull_meV_per_atom": 12, "magnetic_order": "none"}, "notes_on_the_results": {"notes": ["Charges from +1 to −1 were calculated, in a supercell of 50 atoms whose images lie 9.5 Å apart. There, at one mean-value k-point, away from Γ, VASP relaxed twelve defect structures with PBEsol, and then, with r²SCAN, the best at each charge that the defect held. A relaxation stops, often at its first step in the second functional, once it is predicted to gain under 4 meV more in the first or 8 meV in the second, and that gain is counted. One that runs out of steps may have up to 50 meV left. The size correction (after Kumagai and Oba) uses a static permittivity of 10.5 to 10.9 by axis, from our DFT code's perturbation theory with r²SCAN. That functional gives this crystal a direct gap of only 0.32 eV, so the permittivity is a rough one, from a coarse k-mesh that avoids the points of high symmetry. Of two sites it is on the one that is lowest at a charge of +1, by 0.25 eV in PBEsol. Its other charges were started only there, and on another site its levels may differ.", "Aligned by the mean electrostatic potential, HSE06's valence-band top lies 0.69 eV below r²SCAN's, and its conduction-band bottom 0.13 eV above r²SCAN's, whose gap is 0.33 eV with the supercell's settings. Unless it is said below, a deep level stays put while those edges move, so its depth changes by that edge's shift.", "The level (+1/0) is shallow: no deeper state of its electron was found by a search that began in PBEsol, and a hydrogen-like model with a calculated band mass of 0.14 free-electron masses binds it by roughly 0.017 eV.", "At a charge of +1, it has 4 S at 2.34 to 2.39 Å, where Cu had 4 S at 2.30 to 2.33 Å.", "These energies put the crystal 12 meV per atom above its competing phases of other formulas, which is within the functional's error, so it is taken as level with them, which narrows the chemical potentials' range or fixes them.", "With the Fermi level at the valence-band top, the formation energy is 2.53 eV at a charge of −1. By these runs that charge is never stable, and in a larger cell the defect may not keep it.", "With the Fermi level less than 0.62 eV above the valence-band top its energy is below zero, so it would form until it had pushed the Fermi level back."], "on_the_method": {"known_error": "This sort of defect wasn't checked systematically, but donors' levels deeper than 0.1 eV were 0.4 eV from measured ones on average, and anion vacancies' 0.6 eV; formation energies were 0.5 eV off for Schottky and Frenkel pairs, nearly all in halides, and a like calculation of neutral oxygen vacancies was 0.8 eV off."}}, "run_times": {"this_property": ["Our DFT code, r²SCAN single point (10 atoms, 48 k-points): 11 s on 4 vCPUs (Intel Xeon 6975P-C).", "Our DFT code, HSE06 single point (10 atoms, 100 k-points): 2.9 min on 16 vCPUs (AMD EPYC).", "Our DFT code, r²SCAN single point with band energies (10 atoms, 100 k-points, bands at 4 k-points): 15 s on 4 vCPUs (AMD EPYC).", "Our DFT code, r²SCAN DFPT permittivity and Born charges with their ground state (10 atoms, 48 k-points): 2.2 min on 16 vCPUs (AMD EPYC).", "Our DFT code, r²SCAN DFPT Γ-point phonons with their ground state (10 atoms, 48 k-points): 14 min on 16 vCPUs (AMD EPYC).", "pydefect, finite-size charge corrections, 14 runs: 2 to 3 s each on 4 vCPUs, summing to 34 s.", "Its runs, timed or not, include those on the perfect crystal, and any on an element, but not those behind its hull of competing phases."]}}